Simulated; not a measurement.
{"formula": "Sc4SiSeS2", "space_group": "P2/m", "property": "relaxed structure and formation energy", "method": {"name": "r²SCAN", "program": "dft", "known_error": "On compounds other than oxides and halides in our tests, it missed measured formation enthalpies by 0.06 eV per atom and volumes by 1.6% on average. Its competing phases and elements may have used any of our builds. Put on one zero, their energies agreed within 0.13 meV per atom in nine of ten, but about one magnetic run in fifty ended in another state."}, "notes": ["A learned potential took the relaxation's first steps, and DFT finished it. No distortion of lower symmetry was looked for, except any that an order of spins or orbitals brings, so the crystal may be unstable against one.", "The hull is built from a list of measured and predicted phases of these elements, in the same method. Most of those were relaxed by a learned potential and then loosely by DFT, which in a few left the potential's cell as it was.", "In our tests the cohesive energies of 22 transition metals missed by 0.4 eV per atom on average, and a compound carries its elements' errors in proportion.", "The states at the Fermi level are averaged over about 0.1 eV.", "A label such as Sc1 counts that element's sites, in the structure's order.", "The formation energy is relative to hcp Sc (ferromagnetic in r²SCAN, unlike the real metal; the moments lower that metal by about 40 meV per Sc atom), diamond Si, trigonal Se and orthorhombic S₈.", "Our list of phases has no other structure of this formula, so none was compared."], "values": {"formation_energy_eV_per_atom": -1.735, "energy_above_hull_meV_per_atom": 24, "cohesive_energy_eV_per_atom": 5.39, "band_gap_eV": 0.0, "states_at_fermi_level_per_eV_per_atom": 0.36, "unenhanced_sommerfeld_coefficient_mJ_per_K2_per_mol_of_atoms": 0.85, "density_g_per_cm3": 3.81, "volume_Å3_per_atom": 19.12, "magnetic_order": "none", "dimensions_of_bonding": 3, "is_polar": false, "nearest_neighbours_Å": {"Sc–S": 2.61, "Sc–Si": 2.63, "Sc–Se": 2.72}, "neighbours": {"Sc1": "3 S (2 at 2.61 and 1 at 2.73 Å), 1 Si at 2.63 Å, 2 Se at 2.74 Å and 9 Sc at 3.61 to 3.80 Å", "Sc2": "3 S (1 at 2.63 and 2 at 2.70 Å), 2 Si at 2.65 Å and 1 Se at 2.72 Å [ScS₃Se, with angles of 88, 91 and 179°]", "Si": "6 Sc (2 at 2.63 and 4 at 2.65 Å) [octahedron]", "Se": "6 Sc (2 at 2.72 and 4 at 2.74 Å)", "S1": "6 Sc (4 at 2.61 and 2 at 2.63 Å)", "S2": "6 Sc (4 at 2.70 and 2 at 2.73 Å)"}, "shortest_distances_of_other_pairs_Å": {"Si–Si": 3.76}, "lowest_mixture_of_other_formulas": [{"formula": "Sc2SeS", "space_group": "P6_3/mmc", "share_of_atoms": 0.5, "formation_energy_eV_per_atom": -2.017, "structure_is_by_analogy": true}, {"formula": "Sc4SiS3", "space_group": "I4/mmm", "share_of_atoms": 0.333, "formation_energy_eV_per_atom": -1.817, "structure_is_by_analogy": true}, {"formula": "ScSi", "space_group": "Cmcm", "share_of_atoms": 0.167, "formation_energy_eV_per_atom": -0.87, "structure_is_from": "the Materials Project"}], "energy_above_that_mixture_meV_per_atom": 24}, "structure": {"cell": {"a": 6.535, "b": 3.761, "c": 6.593, "beta": 109.24}, "sites": [["Sc", "2m", 0.2584, 0, 0.7672], ["Sc", "2n", 0.2501, 0.5, 0.2414], ["Si", "1a", 0, 0, 0], ["Se", "1f", 0, 0.5, 0.5], ["S", "1e", 0.5, 0.5, 0], ["S", "1g", 0.5, 0, 0.5]], "relaxed_in": "r²SCAN", "before_relaxation": {"source": "a calculated one from the Alexandria database", "space_group": "P2/m", "cell": {"a": 6.541, "b": 3.764, "c": 6.605, "beta": 109.32}, "sites": [["Sc", "2m", 0.2594, 0, 0.7675], ["Sc", "2n", 0.2514, 0.5, 0.2421], ["Si", "1a", 0, 0, 0], ["Se", "1f", 0, 0.5, 0.5], ["S", "1e", 0.5, 0.5, 0], ["S", "1g", 0.5, 0, 0.5]]}}, "notes_on_the_results": {"notes": ["Through its 2 Se and 3 S, Sc1 shares edges with 8 Sc, and corners with 9 Sc (Sc–S/Se–Sc 88 to 180°). Through its 1 Se and 3 S, Sc2 shares edges with 5 Sc, and corners with 10 Sc (Sc–S/Se–Sc 88 to 180°). That count leaves out Si.", "No lower state came from starting with parallel spins."]}, "run_times": {"relaxation_and_ground_state": ["The learned potential PET-MAD, first guess at the structure, which DFT may not use (8 atoms): 14 s on 4 vCPUs (AMD EPYC).", "r²SCAN single point, 4 runs (8 atoms): from 8 s (54 k-points, spin-polarised) to 20 s (240 k-points, spin-polarised, light settings) on 4 vCPUs (AMD EPYC), summing to 57 s.", "r²SCAN single point (8 atoms, 616 k-points): 10 s on 16 vCPUs (AMD EPYC).", "r²SCAN relaxation (8 atoms, 250 k-points, 5 steps): 11 s on 16 vCPUs (AMD EPYC).", "r²SCAN single point with band energies (8 atoms, 300 k-points, bands at 394 k-points): 11 s on 16 vCPUs (AMD EPYC).", "Together these used 13 vCPU-minutes."]}}